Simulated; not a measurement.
{"formula": "CuHgPdO4", "space_group": "Imma", "property": "magnetic ground state among collinear orders", "method": {"name": "r²SCAN", "program": "dft", "known_error": "On insulators without a U in our tests, it told rightly whether a magnet has a net moment or is an antiferromagnet in 124 of 135, missed measured ordered moments by 0.4 μB on average, and gave an order to 9 of 22 that really have none. Its competing phases and elements may have used any of our builds. Put on one zero, their energies agreed within 0.13 meV per atom in nine of ten, but about one magnetic run in fifty ended in another state."}, "notes": ["The moments are spins alone, and a site's is that within a sphere whose radius is about 0.4 of its atom's shortest bond.", "A label such as O1 counts that element's sites, in the structure's order.", "The values with spin–orbit coupling rest on a further run, with no atom moved and the spins started along c. All the others leave it out.", "r²SCAN binds monovalent Cu in oxides too weakly against divalent Cu and the metal, by about 0.1 eV for each Cu atom in our test against measurement. So it makes Cu₂O unstable against CuO and Cu, though the real one is stable."], "caution": "Some of these results are doubtful; see the notes after them.", "values": {"magnetic_order": "antiferromagnetic", "kind_of_order_is_decided_in_this_method": true, "net_moment_μB_per_formula_unit": 0.0, "site_moments_μB": {"Cu": [0.62, -0.62], "O1": [0.15, -0.15, 0.0]}, "with_spin_orbit": {"sizes_of_spin_moments_μB": {"Cu": 0.62}}, "without_it_on_the_same_k_points": {"sizes_of_spin_moments_μB": {"Cu": 0.62}}, "list_of_orders": [{"order": "the ground state's order (spins opposed in half of the Cu–Cu pairs at 2.85 Å, half at 5.79 Å and all at 6.16 Å)", "energy_meV_per_magnetic_atom": -9.1}, {"order": "spins opposed in half of the Cu–Cu pairs at 2.85 Å, half at 5.79 Å and none at 6.16 Å", "energy_meV_per_magnetic_atom": -4.8}, {"order": "spins opposed in none of the Cu–Cu pairs at 2.85 Å, half at 5.79 Å and all at 6.16 Å", "energy_meV_per_magnetic_atom": -3.0}, {"order": "parallel spins", "energy_meV_per_magnetic_atom": 0}, {"order": "spins opposed in all of the Cu–Cu pairs at 2.85 Å, half at 5.79 Å and all at 6.16 Å", "energy_meV_per_magnetic_atom": 1.2}]}, "structure": {"cell": {"a": 5.717, "b": 6.162, "c": 9.777}, "sites": [["Cu", "4c", 0.25, 0.25, 0.25], ["Hg", "4e", 0, 0.25, 0.6627], ["Pd", "4a", 0, 0, 0], ["O", "8h", 0, 0.0432, 0.2047], ["O", "8i", 0.226, 0.25, 0.9993]], "relaxed_in": "r²SCAN", "starting_structure": "a calculated one from the Alexandria database"}, "ground_state": {"method": "r²SCAN", "program": "dft", "energy_above_hull_meV_per_atom": 20}, "notes_on_the_results": {"notes": ["By their coarse meshes of k-points, the list's energies can be several meV off.", "Spins are opposed in half of the Cu–Cu pairs at 2.86 Å. The spins form (110) layers 2.1 Å apart, two up and two down.", "This is the lowest state found from nine collinear starts. The list's distances and energies, per Cu, are from rougher runs with fewer k-points, on the structure relaxed from parallel spins. With the two compared states relaxed and with the full k-points, this state lies 10.2 meV per Cu below parallel spins. The list leaves out further states, from +2.7 up.", "Without a U, the gap in r²SCAN of a compound with moments on an open d shell can be several times too narrow."]}}